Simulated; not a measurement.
{"formula": "Ga2Se5", "space_group": "C2/m", "property": "quasiparticle band gap", "method": {"name": "G₀W₀ from r²SCAN, without phonons or spin–orbit coupling, but for the values that name the coupling", "program": "dft", "known_error": "In our tests on 44 semiconductors without heavy atoms, none an oxide, G₀W₀ from r²SCAN missed the measured band gap by 0.15 eV on average, and was more often too wide."}, "notes": ["The quasiparticles' weights and the gaps between the same states are interpolated between the mesh's points, where other states can leak into them, and so are only rough.", "For the gap with spin–orbit coupling, each band edge is moved as the coupling moves it in r²SCAN.", "The DFT code gives the quasiparticle levels, and our own scripts extrapolate them in plane waves and k-points and interpolate them onto a denser mesh of k-points.", "Coordinates of k are in the reciprocal axes of the conventional cell."], "values": {"band_gap_eV": 1.99, "gap_type": "indirect", "valence_top_at": "near k = (0.2, 0.2, 0.05)", "conduction_bottom_at": "near k = (0.47, 0, −0.33)", "least_direct_gap_eV": 2.37, "least_direct_gap_at": "near k = (0.4, 0, −0.4)", "numerical_error_eV": 0.1, "quasiparticle_weight_at_valence_top": 0.75, "quasiparticle_weight_at_conduction_bottom": 0.77, "gap_between_the_same_states_in_r²SCAN_eV": 1.52, "gap_between_the_same_states_with_bare_exchange_eV": 5.8, "band_gap_with_spin_orbit_eV": 1.97, "least_direct_gap_with_spin_orbit_eV": 2.34}, "structure": {"cell": {"a": 12.459, "b": 3.781, "c": 9.109, "beta": 125.78}, "sites": [["Ga", "4i", 0.3789, 0, 0.6026], ["Se", "2a", 0, 0, 0], ["Se", "4i", 0.1797, 0, 0.6031], ["Se", "4i", 0.4145, 0, 0.115]], "relaxed_in": "r²SCAN+rVV10", "starting_structure": "a calculated one from the Open Quantum Materials Database"}, "ground_state": {"method": "r²SCAN+rVV10", "program": "dft", "energy_above_hull_meV_per_atom": 33, "band_gap_eV": 1.4, "magnetic_order": "none"}, "notes_on_the_results": {"notes": ["G₀W₀ starts from r²SCAN without rVV10, whose gap on this structure is 1.42 eV.", "In r²SCAN+rVV10 the valence-band top lies elsewhere, at the zone-boundary point k = (0, 0, 0.5). G₀W₀ puts the band there 0.08 eV below its own top.", "On 81 k-points, with the screening and the empty bands cut off at 100 eV, G₀W₀'s gap is an unconverged 1.99 eV. Extrapolating the mesh, from 48 and 81 points, changes that by −0.01 eV. Extrapolating the basis, by runs with harder PAW files and cutoffs of up to 260 eV on a coarser mesh, and by a remainder that is fitted to higher cutoffs in small cells, changes it by 0.00 eV. An edge lies between the mesh's points, where the correction is interpolated. The numerical error is about ±0.10 eV, mostly from interpolating between the mesh's k-points.", "The remaining notes are on the crystal's structure and ground state.", "An estimate puts this formula's other structure higher. It rests on a stored DFT result in the DFT code's r²SCAN+D4, shifted by a fit to the scale of the DFT code's r²SCAN+rVV10. Only the shift depends on a structure that a learned potential relaxed."]}, "run_times": {"this_property": ["G₀W₀@r²SCAN quasiparticle energies with their ground state, 2 runs (7 atoms, 448 bands, 100 eV screening cutoff): 23 s (81 k-points) and 24 s (48 k-points) on 16 vCPUs (AMD EPYC).", "G₀W₀@r²SCAN quasiparticle energies with their ground state, 4 runs (7 atoms, 3 k-points): from 6 s (448 bands, 100 eV screening cutoff) to 35 s (1,718 bands, 260 eV screening cutoff) on 4 vCPUs (AMD EPYC), summing to 69 s.", "r²SCAN+rVV10 single point with band energies, 2 runs (7 atoms, 60 k-points): 7 s (bands at 3 k-points) and 11 s (bands at 36 k-points) on 4 vCPUs (Intel Xeon 6975P-C).", "r²SCAN single point, 2 runs (7 atoms): 4 s (60 k-points) and 11 s (225 k-points) on 4 vCPUs.", "r²SCAN single point with band energies, 4 runs (7 atoms, 60 k-points): from 5 s (bands at 30 k-points) to 13 s (bands at 35 k-points) on 4 vCPUs, summing to 38 s.", "r²SCAN+SOC single point with band energies (7 atoms, 60 k-points, with a search for the band edges over many further k-points): 29 s on 4 vCPUs (Intel Xeon 6975P-C).", "Together these used 24 vCPU-minutes."]}}